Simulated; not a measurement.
{"formula": "KNaMgH4", "space_group": "Cmcm", "property": "refractive index and optical absorption", "method": {"name": "r²SCAN by independent particles, moved to HSE06's gap, without excitons, local fields, phonons or spin–orbit coupling", "program": "dft", "known_error": "In our tests on 54 crystals with direct gaps over 1.2 eV, it missed the refractive index measured below the gap by 3% on average, while Abbe numbers were about a quarter too high, and absorption near the edge was often only half the measured."}, "notes": ["Coordinates of k are in the reciprocal axes of the conventional cell.", "The remaining notes are on the crystal's structure and ground state.", "The gap in r²SCAN is typically 20 to 30% too narrow, by our tests."], "values": {"refractive_index_at_long_wavelengths": 1.72, "electronic_permittivity": 2.95, "refractive_index_at_589_nm": 1.76, "refractive_index_at_589_nm_by_polarisation": {"along a": 1.76, "along b": 1.77, "along c": 1.76}, "birefringence_at_long_wavelengths": 0.002, "birefringence_at_589_nm": 0.004, "abbe_number": 21, "onset_of_direct_absorption_at_1_per_μm_eV": 4.7, "onset_above_band_gap_eV": 0.25, "onset_of_direct_absorption_at_10_per_μm_eV": 4.95, "direct_absorption_at_589_nm_per_μm": 0, "efficiency_of_an_ideal_solar_cell_0.5_μm_thick_by_direct_absorption_percent": 0.0}, "structure": {"cell": {"a": 5.505, "b": 12.871, "c": 5.51}, "sites": [["K", "4c", 0, 0.1004, 0.25], ["Na", "4c", 0, 0.3911, 0.25], ["Mg", "4c", 0, 0.749, 0.25], ["H", "4c", 0, 0.5894, 0.25], ["H", "4c", 0, 0.9001, 0.25], ["H", "8d", 0.25, 0.25, 0]], "relaxed_in": "r²SCAN", "starting_structure": "a calculated one from the Alexandria database"}, "ground_state": {"method": "r²SCAN", "program": "dft", "energy_above_hull_meV_per_atom": 37, "magnetic_order": "none"}, "notes_on_the_results": {"notes": ["Every transition is moved up by 0.48 eV, which makes the least direct gap 4.65 eV, as in HSE06. The band gap in HSE06 is 4.45 eV, and without phonons nothing is absorbed between the two.", "The transition across r²SCAN's least direct gap, at a point near k = (0.52, 0, 0.43), is weak: its Kane energy 2|p|²/m is 0.11 eV, as a mean over polarisations (0.18 along a, 0.00 along b and 0.16 along c). The first transition at that point whose mean Kane energy is 1 eV or more lies 0.11 eV higher.", "The polarisations' onsets lie close together: their spread, from where one reaches 1 per μm to where all do, is 0.02 eV.", "Up to 12 eV, the mean ε₂, smoothed by 0.1 eV, has peaks of 5.2 at 6.4 eV and 5.1 at 7.6 eV.", "The onsets share the error of HSE06's gap. In our tests on crystals other than halides to which it gave 4 to 6 eV, HSE06 missed 14 measured band gaps by 0.4 eV on average, nearly always too narrow, and 28 edges of absorption by as much, either way."]}, "run_times": {"this_property": ["HSE06 single point with band energies (14 atoms, 36 k-points, bands at 9 k-points): 13 s on 16 vCPUs (Intel Xeon).", "r²SCAN single point with independent-particle optics (14 atoms, 96 k-points, 48-point k-mesh for the optics, 75 bands, k·p interpolation between the k-points): 31 s on 4 vCPUs (Intel Xeon).", "r²SCAN single point with independent-particle optics (14 atoms, 96 k-points, 1 k-point for the optics, 25 empty bands): 11 s on 4 vCPUs (Intel Xeon).", "Together these used 6.3 vCPU-minutes."]}}